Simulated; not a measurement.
{"formula": "Ba2MnCl6", "space_group": "P2_1/c", "property": "refractive index and optical absorption", "method": {"name": "r²SCAN+U+rVV10 by independent particles, moved to HSE06's gap, without excitons, local fields, phonons or spin–orbit coupling", "program": "dft", "known_error": "We have no test on magnets, and in our tests on 54 other crystals with direct gaps over 1.2 eV, it missed the refractive index measured below the gap by 3% on average."}, "notes": ["In a magnet one shift for all transitions is crude, and those within an ion's own shell, which colour many such crystals, are missing.", "The onsets share the error of HSE06's gap. We have no test on such salts of divalent manganese, and in our tests on ten ionic halides without moments, to which it gave 4 to 6 eV, HSE06 was 1.1 to 2.6 eV narrower than the measured band gap.", "Coordinates of k are in the reciprocal axes of the conventional cell.", "The remaining notes are on the crystal's structure and ground state.", "In our tests on five chlorides and bromides, the gap in r²SCAN with a U was up to 1.5 eV too narrow.", "r²SCAN+U+rVV10 can choose the wrong magnetic order, or give one to a crystal that really has none."], "structure": {"cell": {"a": 6.53, "b": 7.963, "c": 11.389, "beta": 122.87}, "sites": [["Ba", "4e", 0.2865, 0.1037, 0.7406], ["Mn", "2a", 0, 0, 0], ["Cl", "4e", 0.1653, 0.0219, 0.2548], ["Cl", "4e", 0.207, 0.7087, 0.0494], ["Cl", "4e", 0.3698, 0.1629, 0.0448]], "relaxed_in": "r²SCAN+U+rVV10 (U = 1.7 eV on Mn)", "starting_structure": "a calculated one from the Alexandria database"}, "values": {"refractive_index_at_long_wavelengths": 1.77, "electronic_permittivity": 3.14, "refractive_index_at_589_nm": 1.8, "refractive_index_at_589_nm_by_polarisation": {"at 18° from a": 1.78, "at 51° from c": 1.8, "along b": 1.8}, "birefringence_at_long_wavelengths": 0.021, "birefringence_at_589_nm": 0.022, "abbe_number": 44, "onset_of_direct_absorption_at_1_per_μm_eV": 5.6, "onset_above_band_gap_eV": 0.43, "onset_of_direct_absorption_at_10_per_μm_eV": 6.63, "direct_absorption_at_589_nm_per_μm": 0, "efficiency_of_an_ideal_solar_cell_0.5_μm_thick_by_direct_absorption_percent": 0.0}, "ground_state": {"method": "r²SCAN+U+rVV10", "program": "dft", "energy_above_hull_meV_per_atom": 4, "magnetic_order": "antiferromagnetic"}, "notes_on_the_results": {"notes": ["Every transition is moved up by 0.82 eV, which makes the least direct gap 5.18 eV, as in HSE06. That is also its band gap, to within 0.02 eV.", "The transition across r²SCAN+U+rVV10's least direct gap, at the zone-boundary point k = (0.5, 0, 0), is forbidden or nearly so: its Kane energy 2|p|²/m is under 0.01 eV. The first transition at that point whose mean Kane energy is 1 eV or more lies 2.40 eV higher.", "Direct absorption that is under 1 per μm, but can still matter in a thick piece, begins at the least direct gap of 5.18 eV.", "Some polarisation reaches 1 per μm at 5.57 eV, and each has done so by 6.22 eV. But they don't all reach it at once until 6.39 eV.", "Up to 12 eV, the mean ε₂, smoothed by 0.1 eV, has a peak of 5.6 at 8.8 eV."]}, "run_times": {"this_property": ["HSE06 single point with band energies (18 atoms, 12 k-points, bands at 8 k-points, spin-polarised): 62 s on 16 vCPUs (Intel Xeon).", "r²SCAN+U+rVV10 single point with independent-particle optics (18 atoms, 80 k-points, 40-point k-mesh for the optics, 196 bands, k·p interpolation between the k-points, spin-polarised): 2.0 min on 16 vCPUs (Intel Xeon).", "r²SCAN+U+rVV10 single point with independent-particle optics (18 atoms, 80 k-points, 1 k-point for the optics, 74 empty bands, spin-polarised): 1.9 min on 16 vCPUs (Intel Xeon).", "Together these used 79 vCPU-minutes."]}}